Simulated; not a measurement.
{"formula": "Mg2Mn3ScS8", "space_group": "C2/m", "property": "magnetic ground state among collinear orders", "method": {"name": "r²SCAN", "program": "dft", "known_error": "On metals of V to Ni other than oxides and halides in our tests, it told rightly whether a magnet has a net moment or is an antiferromagnet in 82 of 96, made strong magnets' net moments 14% too large on average, and gave moments to 13 of 22 that have no magnetic order. Its competing phases and elements may have used any of our builds. Put on one zero, their energies agreed within 0.13 meV per atom in nine of ten, but about one magnetic run in fifty ended in another state."}, "notes": ["The moments are spins alone, and a site's is that within a sphere whose radius is about 0.4 of its atom's shortest bond.", "A label such as Mn2 counts that element's sites, in the structure's order.", "The polarisation is averaged over about 0.1 eV.", "Moments that are too large can reverse the polarisation's sign, as they do in iron.", "In our tests r²SCAN made most magnetic metals' net moments too large, a few by over half. A weak moment can be several times too large, and even a large one may not be real."], "caution": "Some of these results are doubtful; see the notes after them.", "values": {"magnetic_order": "ferrimagnetic", "kind_of_order_is_decided_in_this_method": true, "net_moment_μB_per_formula_unit": 3.92, "magnetisation_T": 0.16, "site_moments_μB": {"Mn2": 3.69, "Mn1": -3.66, "S1": 0.06, "S2": -0.04, "S3": -0.05}, "spin_polarisation_at_fermi_level_percent": 40, "list_of_orders": [{"order": "parallel spins", "energy_meV_per_magnetic_atom": 0}, {"order": "spins opposed in none of the Mn–Mn pairs at 3.67 Å and half at 6.37 Å", "energy_meV_per_magnetic_atom": 18.6}, {"order": "the ground state's order (spins opposed in 2/3 of the Mn–Mn pairs at 3.67 Å and 2/3 at 6.37 Å)", "energy_meV_per_magnetic_atom": 36}, {"order": "spins opposed in none of the Mn–Mn pairs at 3.67 Å and all at 6.37 Å", "energy_meV_per_magnetic_atom": 41}]}, "structure": {"cell": {"a": 12.43, "b": 7.504, "c": 7.506, "beta": 127.13}, "sites": [["Mg", "4i", 0.376, 0, 0.6318], ["Mn", "2a", 0, 0, 0], ["Mn", "4e", 0.25, 0.25, 0], ["Sc", "2c", 0, 0, 0.5], ["S", "4i", 0.2367, 0, 0.2243], ["S", "4i", 0.2551, 0, 0.7937], ["S", "8j", 0.0114, 0.2298, 0.7651]], "relaxed_in": "r²SCAN", "starting_structure": "a calculated one from the Alexandria database"}, "ground_state": {"method": "r²SCAN", "program": "dft", "energy_above_hull_meV_per_atom": 64}, "notes_on_the_results": {"notes": ["By their coarse meshes of k-points, the list's energies can be several meV off.", "The crystal's relaxation began in space group R-3m with 14 atoms in the primitive cell, and didn't keep that symmetry.", "Spins are opposed in all of the Mn1–Mn2 pairs at 3.63 Å and in none of the Mn2–Mn2 pairs at 3.75 Å.", "This is the lowest state found from eight collinear starts. The list's distances and energies, per Mn, are from rougher runs with fewer k-points, on the structure relaxed from parallel spins. With the two compared states relaxed and with the full k-points, this state lies 8.1 meV per Mn below parallel spins. The list leaves out further states, from +57 up.", "This order ends lower than in the list, after a relaxation that strains the crystal by up to 4.7% and shifts atoms by up to 0.12 Å.", "The ground state's bands, in r²SCAN, touch or overlap only slightly, and that functional can close a real gap."]}}